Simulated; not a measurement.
{"formula": "La4RuZn", "space_group": "F-43m", "property": "Bader charges", "method": {"name": "r²SCAN, with Bader's analysis of the density", "program": "our DFT code", "known_error": "In our tests on over 100 crystals, our DFT code's and VASP's mean charges of an element differed by 0.01 e in the median, and by about 0.3 e at most, in perchlorates, where our DFT code's match a calculation with all the electrons."}, "notes": ["Sites are numbered by element in the order of the structure's list, and are given only where an element's atoms differ by 0.05 e or more.", "A Bader charge is not an oxidation state: in a salt it's usually smaller, and in an alloy it also counts how the atoms share the space.", "Our own script averages the atoms' charges, and gives any maximum of the density on a bond between two like atoms of a non-metal or metalloid to those atoms.", "Electrons between the atoms, as in an electride, count as an atom's unless the density has a maximum there."], "values": {"mean_charges_e": {"La": 0.74, "Ru": -1.88, "Zn": -1.06}, "charges_of_unlike_sites_e": {"La1": 0.98, "La2": 0.55, "La3": 0.77}, "mean_basin_volumes_Å3": {"La": 28.6, "Ru": 28.6, "Zn": 28.9}, "electrons_outside_the_atoms_per_formula_unit": 0.03}, "structure": {"cell": {"a": 14.014}, "sites": [["La", "16e", 0.0986, 0.0986, 0.0986], ["La", "24f", 0.3093, 0, 0], ["La", "24g", 0.5585, 0.25, 0.25], ["Ru", "16e", 0.8862, 0.8862, 0.8862], ["Zn", "16e", 0.3235, 0.3235, 0.3235]], "relaxed_in": "r²SCAN", "starting_structure": "a calculated one from the Alexandria database"}, "ground_state": {"method": "r²SCAN", "program": "our DFT code", "energy_above_hull_meV_per_atom": 22, "magnetic_order": "none"}, "notes_on_the_results": {"notes": ["The density has maxima away from the nuclei, whose 0.03 electrons per formula unit belong to no atom."]}, "run_times": {"this_property": ["Our DFT code, r²SCAN single point with Bader charges (24 atoms, 5×5×5 k-mesh): 1.7 min on 4 vCPUs (Intel Xeon)."]}}